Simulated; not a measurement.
{"kind": "the pinning of a ferroelectric domain wall by a point defect", "material": "HfO₂", "phase": "the polar orthorhombic phase (Pca2₁), with its long axis a, its polar and spacer layers of oxygen stacked along b, and its polar axis c. Its non-polar parent is taken as the cubic fluorite", "condition": "on its own relaxed lattice", "wall": "180° wall on (110), with the tetragonal pattern reversed and the polar layers in register", "domains": "B is A under the operation (a,b,−c) about a cation's site of the cubic fluorite. The tetragonal pattern is the oxygen columns' alternating shift along a.", "route": "As the wall moves, the threefold oxygens pass through the cations' plane, into the next tetrahedron along c.", "defect": "Si in place of Hf, neutral", "site": "at (0, 0, 0) of the non-polar parent's cell", "method": "Plane-wave PAW DFT at 0 K, with no applied field and no zero-point energy, in our DFT code, whose builds are named with the runs below. The main method is r²SCAN+rVV10, on whose forces the structures were relaxed. The periodic cell has 216 sites and two walls, and is 33 Å long. Its vectors are held at the clean cell's, midway through a step. The defect repeats every 8.8 Å along the wall, one to 73 Å², and every energy is for that area. One wall was put at 4 places, 3.6 Å apart. At each, the defect began on its own site, wherever the switching had carried that, and its diffusion wasn't searched. Deep in a domain the defect lies 10.0 Å or more from either wall. Each time DFT relaxed it, the learned potential PET-MAD then relaxed 11 shaken copies, and DFT tried the lowest other forms that it found, and those from the wall's other places, if any. PET-MAD also relaxed up to 8 starts each time with one nearby oxygen moved by about 1 Å. DFT tried up to three low forms from those, and any like forms from the other places, short of a hop, which lowered none of the structures. A wall's stated distance leaves out any slide or lean of under a fifth of a step. At its lowest place, the host's moves and any empty site count from a clean cell whose wall lies only about there, which can shift them by 0.1 Å or more. A climbing elastic band joins each place to the next. It began on the clean wall's path, and on another too where PET-MAD found a lower one from other orders of the moving rows. Those bands passed a lower form, which was relaxed as a further place, without shaken copies. Its band was split there, and the parts were relaxed again. So no one barrier is given for the step through the defect. The values in r²SCAN, PBEsol, LDA and HSE06 are single points on the main method's structures, stretched to each one's own lattice, which tend to agree better than separate relaxations would. Our DFT code's energies are on a shifted 2×2×1 k-mesh, at a cutoff of 540 eV (510 in HSE06). Its search for lower electronic states was on for each of those points, which were closed shells, without spin.", "numerical_checks": "For 55 cases in AlN, GaN and ZnO, a cell of 1.5 or 2 times the area, with longer columns, changed 54 bindings by 0.012 eV on average (7% of their mean size, and 0.15 eV at most, though some under 0.04 eV rose by half or more), and one by 0.22 eV, or 46% (GaN's N vacancy with a charge of +3, which took another form in the wider cell). But the barrier through the defect, less the clean wall's, fell in 46 of the 47 that have one, on average by about 100% of its mean size, and in nine enough to change its sign. For three defects in PbTiO₃, at 2.25 times the area, those two changes were 27% and 87%. For six at HfO₂'s Pbca wall, at twice the area, they were 7% and 104%, and for a charged vacancy the second changed sign. At another of HfO₂'s (010) walls three bindings fell by 8 to 38%, most for a charged vacancy that had held the wall partway through a step. So barriers, and such bindings, hold only for the cell that is named. Other walls of fluorites, and the niobates, hadn't been compared so. In 16 cases VASP's bindings on the same structures differed by 4% on average. Three times as many shaken copies changed none of 15 defects in AlN, HfO₂ and PbTiO₃ by over 1 meV, but shakes can miss a lower form altogether. Only fluorites can have had such starts, and the method says if they did. ", "series": ["The 180° wall on (110), with the tetragonal pattern reversed and the polar layers in register, moving so that the threefold oxygens pass through the cations' plane, into the next tetrahedron along c, in HfO₂, on its own relaxed lattice, with a defect at (0, 0, 0) of the non-polar parent's cell, in a supercell of 216 sites, changing the defect", "The 180° wall on (110), with the tetragonal pattern reversed and the polar layers in register, moving so that the threefold oxygens pass through the cations' plane, into the next tetrahedron along c, with Si in place of a cation, neutral, at (0, 0, 0) of the non-polar parent's cell, in a supercell of 216 sites, changing the crystal"], "lab_check": "No measured wall energy, barrier or binding energy was found for HfO₂ or ZrO₂, so these values are unchecked. Of the first twelve 180° walls calculated in Hf₀.₅Zr₀.₅O₂, the main method's lowest is the one that is locally Pbca, which is the one that has been imaged (PMC8814215). That is a weak test, since earlier calculations agree. A preprint's line scans find more La at two of HfO₂'s walls than in the domains (arXiv:2603.15041), and our mark, set beforehand, was that La paired with a vacancy binds by over 0.05 eV at more than half of the walls. It does so at four of the six that were calculated, one of them by only 0.07 eV, and the other two give no binding, since the vacancy hops. That too is weak, as it tests only a sign, and our rule for telling a hop was settled after those runs.", "doubts": ["Some of these results are doubtful; see the notes after them."], "frame": "The wall lies in the xy plane, with the domain A above it and B below, and a step moves it upwards, so that B grows. From the non-polar parent, A's cations are shifted against its anions towards +x, and B's towards −x, and at a 90° wall both towards +z as well. A row is a line of atoms along x.", "meanings": "The binding energy is how far the lowest of the wall's places lies below the defect deep in the domain that it prefers. It's about zero or negative for a defect that repels the wall. The highest climb is the largest rise from any place to a later one as the wall passes, where steps beyond those calculated are taken to have the clean barrier.", "binding_energy_eV": {"r²SCAN+rVV10": 0.409, "r²SCAN": 0.421, "PBEsol": 0.345, "LDA": 0.359, "HSE06": 0.467}, "energy_deep_in_B_less_that_deep_in_A_eV": {"r²SCAN+rVV10": 0.0, "r²SCAN": -0.001, "PBEsol": -0.001, "LDA": 0.0, "HSE06": -0.002}, "clean_wall's_barrier_eV": {"r²SCAN+rVV10": 0.264, "r²SCAN": 0.283, "PBEsol": 0.276, "LDA": 0.271, "HSE06": 0.308}, "highest_climb_to_pass_the_defect_upwards_and_downwards_eV": {"r²SCAN+rVV10": [1.024, 0.781], "r²SCAN": [1.111, 0.843], "PBEsol": [0.925, 0.753], "LDA": [0.879, 0.734], "HSE06": [1.2, 0.917]}, "agreement": "The methods agree on the sign of the defect's binding energy to the wall, and span 26% of the largest value. The methods agree on the sign of the highest climb to pass the defect, in the harder direction, less the clean wall's barrier, and span 32% of the largest value.", "as_the_wall_passes": {"states": ["defect deep in A", "wall 6.3 Å below the defect", "top of band 1", "wall 2.7 Å below the defect", "top of band 2", "wall 0.7 Å below the defect", "top of band 3", "wall 0.9 Å above the defect", "top of band 4", "wall 4.5 Å above the defect", "defect deep in B"], "energies_eV": {"r²SCAN+rVV10": [0.0, 0.095, 0.341, -0.264, -0.136, -0.409, 0.615, -0.167, 0.432, 0.12, 0.0], "r²SCAN": [0.0, 0.139, 0.401, -0.242, -0.106, -0.422, 0.689, -0.154, 0.48, 0.141, -0.001], "PBEsol": [0.0, 0.152, 0.408, -0.2, -0.053, -0.345, 0.58, -0.119, 0.477, 0.156, -0.001], "LDA": [0.0, 0.123, 0.375, -0.227, -0.081, -0.359, 0.52, -0.144, 0.451, 0.143, 0.0], "HSE06": [0.0, 0.164, 0.448, -0.24, -0.092, -0.468, 0.731, -0.159, 0.524, 0.151, -0.002]}}, "in_r²SCAN+rVV10": {"clean_wall_energy_mJ_per_m2": 171, "single_domain": {"lattice_Å": {"a": 5.231, "b": 5.018, "c": 5.043}, "change_of_polarisation_as_the_wall_passes_by_Berry_phases_µC_per_cm2": 136.1}, "deep_in_A": {"Si in place of Hf": {"distances_to_the_nearest_counter_ions_Å": [1.74, 1.77, 1.82, 1.86, 1.89, 2.16, 2.93, 3.25], "Bader_charge": 3.28}, "furthest_move_of_a_host_atom": "O, by 0.52 Å"}, "deep_in_B": {"Si in place of Hf": {"distances_to_the_nearest_counter_ions_Å": [1.74, 1.77, 1.82, 1.86, 1.89, 2.15, 2.93, 3.25], "Bader_charge": 3.28}, "furthest_move_of_a_host_atom": "O, by 0.52 Å"}, "at_the_lowest_of_the_wall's_places": {"Si in place of Hf": {"distances_to_the_nearest_counter_ions_Å": [1.7, 1.71, 1.75, 1.8, 1.83, 3.01, 3.08, 3.45], "Bader_charge": 3.29}, "furthest_move_of_a_host_atom": "O, by 0.40 Å"}}, "from_the_last_filled_level_to_the_first_empty_one_on_the_k-mesh_deep_in_A_deep_in_B_and_at_the_lowest_place_eV": {"r²SCAN+rVV10": [4.91, 4.89, 4.88], "HSE06": [6.05, 6.02, 6.02], "with_the_walls_and_no_defect": {"r²SCAN+rVV10": 4.99, "HSE06": 6.12}}, "structure_in_r²SCAN+rVV10": {"about": "The atoms within 3.9 Å of the defect at the lowest of the wall's places, in Å from it.", "atoms": ["Si 0.000 0.000 0.000", "O 0.299 0.238 -1.653", "O -1.571 0.649 -0.196", "O 1.018 1.337 0.485", "O -0.411 -1.745 -0.152", "O -0.482 -0.268 1.750", "Hf -1.893 1.417 1.758", "O 2.099 -0.490 2.097", "Hf -1.669 1.300 -2.163", "O 2.112 -2.218 -0.288", "Hf -1.773 -2.140 1.517", "O -1.124 3.103 1.000", "Hf 0.756 3.396 0.003", "O -0.412 2.969 -1.786", "O -2.213 -0.649 -2.637", "Hf -1.682 -2.464 -1.913", "O -3.031 -0.501 1.915", "O -3.002 -2.021 -0.310", "Hf 0.724 -0.026 3.559", "O 0.228 -2.160 -2.935", "Hf 0.913 -0.371 -3.558", "O 3.705 0.636 -0.155", "Hf 3.192 1.271 1.697", "O 2.817 -0.638 -2.540", "Hf 0.784 -3.772 -0.005"]}, "notes_on_the_results": {"doubts": ["The clean barrier in this cell is 20% above that of the same wall in its narrowest cell, for equal areas.", "At its lowest place the wall is partway through a step. Holding it there costs more for a larger area, so the binding depends on the defects' spacing."]}, "run_times": ["r²SCAN+rVV10 relaxation of the unit cell in our DFT code, with starts or steps proposed by the learned potential PET-MAD, and its Berry phases (12 atoms): 73 s on 8 vCPUs (AMD EPYC).", "r²SCAN+rVV10 relaxations and elastic bands of a clean wall in our DFT code, with starts or steps proposed by the learned potential PET-MAD (108 atoms): 3,180 s on 8 vCPUs (AMD EPYC).", "r²SCAN+rVV10 single points in our DFT code, with a search for lower electronic states, 3 runs (108 to 216 atoms): 333 to 11,819 s each on 16 vCPUs (AMD EPYC, Intel Xeon).", "r²SCAN+rVV10 relaxations and elastic bands of the clean wall in the defect's cell, in our DFT code, with starts or steps proposed by the learned potential PET-MAD (216 atoms): 3,524 s on 32 vCPUs (AMD EPYC).", "r²SCAN+rVV10 relaxations of the defect with the wall at one place, in our DFT code, with starts or steps proposed by the learned potential PET-MAD, 7 runs (216 atoms): 184 to 2,346 s each on 16 vCPUs (AMD EPYC, Intel Xeon).", "r²SCAN+rVV10 relaxations in our DFT code, where the defect's forms at the wall's places differed, from each other's, 2 runs (216 atoms): 812 to 2,411 s each on 16 vCPUs (AMD EPYC, Intel Xeon).", "a search by the learned potential PET-MAD for forms of the defect with one anion moved far, and r²SCAN+rVV10 relaxations in our DFT code of any low ones, 6 runs: 89 to 207 s each on 16 vCPUs (AMD EPYC, Intel Xeon).", "r²SCAN+rVV10 elastic bands of one step of the wall, in our DFT code, with starts or steps proposed by the learned potential PET-MAD, 3 runs (216 atoms): 3,463 to 5,532 s each on 16 vCPUs (AMD EPYC, Intel Xeon).", "r²SCAN+rVV10 elastic band in our DFT code, repeated with more images, with starts or steps proposed by the learned potential PET-MAD, 2 runs (216 atoms): 4,452 to 4,614 s each on 16 vCPUs (Intel Xeon).", "r²SCAN relaxation of the unit cell in our DFT code, with starts or steps proposed by the learned potential PET-MAD, and its Berry phases (12 atoms): 61 s on 8 vCPUs (AMD EPYC).", "r²SCAN single points in our DFT code, with a search for lower electronic states, 2 runs (216 atoms): 2,566 to 11,719 s each on 16 vCPUs (Intel Xeon).", "PBEsol relaxation of the unit cell in our DFT code, with starts or steps proposed by the learned potential PET-MAD, and its Berry phases (12 atoms): 63 s on 8 vCPUs (AMD EPYC).", "PBEsol single points in our DFT code, with a search for lower electronic states, 2 runs (216 atoms): 745 to 855 s each on 16 vCPUs (AMD EPYC, Intel Xeon).", "LDA relaxation of the unit cell in our DFT code, with starts or steps proposed by the learned potential PET-MAD, and its Berry phases (12 atoms): 55 s on 8 vCPUs (AMD EPYC).", "LDA single points in our DFT code, with a search for lower electronic states, 2 runs (216 atoms): 554 to 1,195 s each on 16 vCPUs (AMD EPYC, Intel Xeon).", "HSE06 relaxation of the unit cell in our DFT code, with starts or steps proposed by the learned potential PET-MAD (12 atoms): 63 s on 8 vCPUs (AMD EPYC).", "HSE06 single points in our DFT code, with a search for lower electronic states (216 atoms): 174 s on one H100.", "HSE06 single points in our DFT code, with a search for lower electronic states (216 atoms): 10,280 s on 32 vCPUs (AMD EPYC)."]}